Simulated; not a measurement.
{"formula": "NpTa2N4", "space_group": "Cmcm", "property": "relaxed structure and formation energy", "method": {"name": "r²SCAN", "program": "dft", "known_error": "On compounds of Pa to Cm in our tests, with or without rVV10, it missed over 50 measured formation enthalpies by 0.07 to 0.08 eV per atom and 147 volumes by 2.2% on average."}, "notes": ["A learned potential took the relaxation's first steps, and DFT finished it. No distortion of lower symmetry was looked for, except any that an order of spins or orbitals brings, so the crystal may be unstable against one.", "The values with spin–orbit coupling rest on a further run, with no atom moved and the spins started along c. All the others leave it out. With Pa to Cm we haven't tested the coupling's effect on the formation energy against measurement, and it can differ much between functionals and between programs.", "The hull is built from a list of measured and predicted phases of these elements, in the same method. Most of those were relaxed by a learned potential and then loosely by DFT, which in a few left the potential's cell as it was.", "In our tests the cohesive energies of 22 transition metals missed by 0.4 eV per atom on average, and a compound carries its elements' errors in proportion.", "In our tests the cohesive energies of Th to Cm missed by up to 1 eV per atom.", "The states at the Fermi level are averaged over about 0.1 eV.", "A label such as N1 counts that element's sites, in the structure's order.", "The formation energy is relative to α-Np, bcc Ta and N₂ molecules.", "Our list of phases has no other structure of this formula, so none was compared.", "A partly filled 5f shell has several states in r²SCAN, and a calculation can end in one that is up to 0.1 eV per atom above the lowest, with another gap and another ranking of the magnetic orders. In our tests, r²SCAN's volumes for metals with moments on uranium, plutonium or americium ran from 6% too small to 15% too large.", "The moments on neptunium are the spins alone, without the orbital moment, which opposes the spin and is usually as large or larger. The real moments on neptunium, and their order, may be quite different, and in many such metals they vanish.", "Neptunium has no stable isotope, so this crystal is radioactive.", "r²SCAN can give a metal moments that are too large, or that the real one lacks, and can choose the wrong order."], "caution": "Some of these results are doubtful; see the notes after them.", "structure": {"cell": {"a": 3.152, "b": 10.236, "c": 10.372}, "sites": [["Np", "4c", 0, 0.1162, 0.25], ["Ta", "8f", 0, 0.3724, 0.0647], ["N", "4a", 0, 0, 0], ["N", "4c", 0, 0.4337, 0.25], ["N", "8f", 0, 0.2658, 0.6106]], "relaxed_in": "r²SCAN", "before_relaxation": {"source": "a calculated one from the Alexandria database", "space_group": "Cmcm", "cell": {"a": 3.131, "b": 10.282, "c": 10.344}, "sites": [["Np", "4c", 0, 0.1141, 0.25], ["Ta", "8f", 0, 0.3713, 0.0653], ["N", "4a", 0, 0, 0], ["N", "4c", 0, 0.4416, 0.25], ["N", "8f", 0, 0.2655, 0.6154]]}}, "values": {"formation_energy_eV_per_atom": -1.466, "energy_above_hull_meV_per_atom": 0, "cohesive_energy_eV_per_atom": 7.1, "band_gap_eV": 0.0, "states_at_fermi_level_per_eV_per_atom": 0.14, "unenhanced_sommerfeld_coefficient_mJ_per_K2_per_mol_of_atoms": 0.33, "density_g_per_cm3": 13.0, "volume_Å3_per_atom": 11.95, "magnetic_order": "antiferromagnetic", "kind_of_order_is_decided_in_this_method": false, "net_moment_μB_per_formula_unit": 0.0, "formation_energy_with_spin_orbit_eV_per_atom": -1.448, "band_gap_with_spin_orbit_eV": 0.0, "states_at_fermi_level_with_spin_orbit_per_eV_per_atom": 0.13, "dimensions_of_bonding": 3, "is_polar": false, "nearest_neighbours_Å": {"Ta–N": 2.02, "Np–N": 2.44}, "neighbours": {"Np": "8 N (2 at 2.44, 4 at 2.46 and 2 at 2.85 Å), 2 Np at 3.15 Å and 10 Ta (2 at 3.25, 4 at 3.52 and 4 at 3.63 Å) [1 more N at 3.25 Å]", "Ta": "6 N at 2.02 to 2.17 Å, 5 Ta (1 at 2.94, 2 at 3.15 and 2 at 3.25 Å) and 5 Np (1 at 3.25, 2 at 3.52 and 2 at 3.63 Å) [TaN₆ octahedron, angles 82 to 96°]", "N1": "4 Ta at 2.15 Å and 2 Np at 2.85 Å", "N2": "2 Ta at 2.02 Å (144° apart) and 2 Np at 2.44 Å", "N3": "3 Ta (1 at 2.12 and 2 at 2.17 Å) and 2 Np at 2.46 Å"}, "lowest_mixture_of_other_formulas": [{"formula": "NpTaN3", "space_group": "Pnma", "share_of_atoms": 0.714, "formation_energy_eV_per_atom": -1.481, "structure_is_by_analogy": true}, {"formula": "TaN", "space_group": "P-62m", "share_of_atoms": 0.286, "formation_energy_eV_per_atom": -1.359, "structure_is_from": "the Materials Project"}], "energy_above_that_mixture_meV_per_atom": -20}, "notes_on_the_results": {"notes": ["Through its 8 N, Np shares faces with 2 Np, edges with 10 Ta, and corners with 2 Np and 4 Ta. Through its 6 N, Ta shares edges with 5 Np and 5 Ta, and corners with 2 Np and 3 Ta (Ta–N–Ta 144 to 180°).", "The relaxed crystal is itself among the listed phases, one from Alexandria.", "The magnetic order is undecided, since the lowest states are too close to rank with confidence.", "A distortion to a lower symmetry shifts atoms by up to 0.06 Å, which is averaged out in the structure that is given. Before that averaging, Np has 8 N (6 at 2.39 to 2.50 and 2 at 2.85 Å).", "Its electrons could fill whole bands, but these overlap the next by at least 1.06 eV. DFT can miss strong correlation in the 5f bands of neptunium, so the real states at the Fermi level may be quite different."]}, "run_times": {"relaxation_and_ground_state": ["The learned potential PET-OMat, first guess at the structure, which DFT may not use (14 atoms): 6 s on 4 vCPUs (AMD EPYC).", "r²SCAN single point (14 atoms, 80 k-points, spin-polarised): 60 s on 4 vCPUs (Intel Xeon).", "r²SCAN single point, 21 runs (spin-polarised): from 20 s (14 atoms, 320 k-points, light settings) to 12 min (28 atoms, 160 k-points, light settings) on 16 vCPUs, summing to 51 min.", "r²SCAN relaxation, 6 runs (spin-polarised): from 47 s (14 atoms, 240 k-points, 9 steps) to 34 min (28 atoms, 126 k-points, 9 steps) on 16 vCPUs, summing to 80 min.", "r²SCAN single point with band energies (14 atoms, 576 k-points, bands at 426 k-points, spin-polarised): 5.2 min on 16 vCPUs (Intel Xeon).", "r²SCAN single point with density of states (14 atoms, 108 k-points, 864-point k-mesh for the density of states, spin-polarised): 84 s on 16 vCPUs (Intel Xeon).", "r²SCAN+SOC single point with density of states (14 atoms, 108 k-points, 864-point k-mesh for the density of states): 12 min on 16 vCPUs (Intel Xeon).", "Together these used 40 vCPU-hours."]}}